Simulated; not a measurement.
{"formula": "In1.5Dy0.5O3", "space_group": "Ia-3", "property": "random alloy", "of": {"alloy": "(In1-xDyx)2O3", "x": 0.25}, "method": {"name": "r²SCAN on a special quasirandom cell of 120 atoms, at 0 K and without the entropy of mixing; the gap is HSE06's without spin–orbit coupling, self-consistent on one k-point, plus what a dense mesh adds in the end members, and with degenerate band edges averaged", "program": "Our DFT code, and icet 4.0 for the arrangement", "known_error": "In our tests on six semiconductors with 4f electrons in the core, HSE06's gap was narrower than the measured one, mostly an edge of absorption, by 0.35 eV on average and by up to 0.6; in 15 alloys, mostly of tetrahedral semiconductors, its bowing was 0.2 eV off on average."}, "notes": ["Those differ slightly, which adds to the error of any difference between the runs, and can by itself fail a check.", "Real 4f levels can lie within the gap, and absorb light below it.", "The distances are means over each shared site's 6 nearest atoms.", "Dy is spread evenly over 2 kinds of site, though real atoms may prefer one.", "Our list of phases has no other structure of this formula, so none was compared.", "Dy is calculated as trivalent, with its 4f electrons held in the core, so their moment and levels are left out. Its PAW file is pslibrary's, regenerated with an added f projector that was set by agreement with VASP."], "structure": {"cell": {"a": 10.276}, "sites": [[{"In": 0.75, "Dy": 0.25}, "8a", 0, 0, 0], [{"In": 0.75, "Dy": 0.25}, "24d", 0.2833, 0, 0.25], ["O", "48e", 0.0962, 0.141, 0.6311]], "relaxed_in": "r²SCAN", "starting_structure": "one between the relaxed In2O3 and Dy2O3, both begun in the structure of In2O3, which is a measured one from the Crystallography Open Database"}, "values": {"band_gap_eV": 3.2, "band_gap_with_spin_orbit_eV": null, "gap_type": "direct", "valence_top_at": "Γ", "conduction_bottom_at": "Γ", "bowing_at_this_x_eV": 0.66, "end_members_gaps_in_this_structure_eV": {"In2O3": 2.6, "Dy2O3": 5.48}, "mixing_energy_meV_per_atom": 26.0, "interaction_parameter_eV_per_shared_site": 0.346, "formation_energy_eV_per_atom": -2.338, "density_g_per_cm3": 7.38, "volume_Å3_per_atom": 13.56, "volume_above_vegards_law_percent": 0.2, "mean_nearest_neighbour_distances_Å": {"In–O": 2.2, "Dy–O": 2.26}}, "ground_state": {"method": "r²SCAN", "program": "our DFT code", "energy_above_hull_meV_per_atom": 26}, "notes_on_the_results": {"notes": ["The gap with spin–orbit coupling isn't given, since our DFT code can't add it with the PAW data that hold the 4f electrons of Dy in the core.", "These calculations leave false steps in volume: in our tests it was about 2% too large with Pr or Nd and 1 to 2% too small with Dy to Tm, against about 0.5% too large with La, Y or Lu. So the end members' difference in size, and the mixing energy that comes from it, can be far off where that difference is small.", "The structure is the supercell's average, in In2O3's symmetry, and the atoms lie up to 0.13 Å from its sites. A learned potential took the relaxation's first steps, and DFT finished it.", "The formation energy is relative to tetragonal In, hcp Dy (with weak ferromagnetic 5d moments in r²SCAN; another order or stacking of that metal may lie slightly lower) and O₂ molecules.", "Formation energies here have false steps from one lanthanide to the next. In our tests against measurement, and relative to La₂O₃, the sesquioxides in plain r²SCAN are bound too weakly by 0.4 eV for each Pr, 0.25 for Nd and 0.1 for Sm, and too strongly for Tb to Tm. The steps are smaller in alloys. These calculations overstate the lanthanides' contraction. In our r²SCAN tests against measured cells, insulators' volumes were typically 2% too large with Pr or Nd and 1 to 2% too small with Dy to Tm, against 0.5% too large with Y, La or Lu."]}, "run_times": {"this_property": ["The learned potential PET-MAD, first guess at the structure, which DFT may not use (40 atoms): 16 s on 4 vCPUs (Intel Xeon).", "Our DFT code, r²SCAN single point, 4 runs (40 atoms): from 15 s (3×3×3 k-mesh, spin-polarised) to 25 s (5×5×5 k-mesh) on 4 vCPUs, summing to 74 s.", "Our DFT code, r²SCAN single point, 3 runs (40 atoms): from 8 s (4×4×4 k-mesh) to 13 s (3×3×3 k-mesh, spin-polarised) on 16 vCPUs (AMD EPYC), summing to 32 s.", "Our DFT code, r²SCAN relaxation (40 atoms, 3×3×3 k-mesh, 4 steps): 12 s on 4 vCPUs (Intel Xeon 6975P-C).", "Our DFT code, r²SCAN relaxation, 4 runs: from 8 s (40 atoms, 3×3×3 k-mesh, 2 steps) to 79 s (120 atoms, 2×2×2 k-mesh, 4 steps) on 16 vCPUs (AMD EPYC), summing to 1.8 min.", "Our DFT code, r²SCAN single point with band energies, 2 runs (40 atoms, 3×3×3 k-mesh): 9 s (bands at 2 k-points) and 29 s (bands at 25 k-points) on 4 vCPUs.", "Our DFT code, r²SCAN single point with band energies, 3 runs: from 11 s (40 atoms, 3×3×3 k-mesh, bands at 12 k-points) to 3.2 min (120 atoms, 1 k-point, bands at 16 k-points) on 16 vCPUs, summing to 3.7 min.", "The learned potential PET-OMat, first guess at the structure, which DFT may not use (40 atoms): 16 s on 4 vCPUs (AMD EPYC).", "The learned potential PET-OMat, relaxations of the shaken end members, with the choice of their supercell (120 atoms): 58 s on 4 vCPUs (AMD EPYC).", "Our DFT code, HSE06 single point with band energies (40 atoms, 3×3×3 k-mesh, bands at 3 k-points): 89 s on 32 vCPUs (Intel Xeon).", "Our DFT code, HSE06 single point with band energies (40 atoms, 3 k-points, bands at 3 k-points): 3.1 min on 16 vCPUs (Intel Xeon).", "Our DFT code, HSE06 single point with band energies, 2 runs (40 atoms, bands at 3 k-points): 4.0 min (2×2×2 k-mesh) and 7.3 min (3 k-points) on 16 vCPUs (Intel Xeon).", "icet and the learned potential PET-OMat, search for a special quasirandom structure, and its relaxation to start DFT from (120 atoms): 67 s on 4 vCPUs (AMD EPYC).", "Our DFT code, HSE06 single point with unfolded bands, 2 runs (120 atoms, 1 k-point): 29 min (bands at 2 k-points) and 42 min (bands at 1 k-point) on 16 vCPUs.", "Together these used 26 vCPU-hours.", "Its runs, timed or not, include those on its pure end members."]}}